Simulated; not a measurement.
{"formula": "Er2NCl3", "space_group": "C2/m", "property": "band gap", "method": {"name": "HSE06, without phonons or spin–orbit coupling", "program": "our DFT code", "known_error": "In our tests on six semiconductors with 4f electrons in the core, HSE06's gap was narrower than the measured one, mostly an edge of absorption, by 0.35 eV on average and by up to 0.6."}, "notes": ["HSE06's band edges were sought on its k-mesh, at points where the ground state's bands lie at or near their edges, and where its own levels pointed to a narrower gap. So a place that symmetry doesn't fix is usually taken from those bands, and is only rough.", "Real 4f levels can lie within the gap, and absorb light below it.", "Coordinates of k are in the reciprocal axes of the conventional cell.", "The remaining notes are on the crystal's structure and ground state.", "Er is calculated as trivalent, with its 4f electrons held in the core, so their moment and levels are left out. Its PAW file is pslibrary's, regenerated with an added f projector that was set by agreement with VASP."], "caution": "The crystal's structure or ground state is in some doubt; see the notes after the results.", "values": {"band_gap_eV": 3.06, "gap_type": "indirect", "valence_top_at": "near k = (0.01, 0.5, 0.5)", "conduction_bottom_at": "zone-boundary point k = (1, 0, 0)", "least_direct_gap_eV": 3.77, "least_direct_gap_at": "zone-boundary point k = (1, 0, 0)"}, "structure": {"cell": {"a": 15.332, "b": 3.754, "c": 10.263, "beta": 119.53}, "sites": [["Er", "4i", 0.0882, 0, 0.4517], ["Er", "4i", 0.3633, 0, 0.2063], ["N", "4i", 0.0763, 0, 0.6574], ["Cl", "4i", 0.1618, 0, 0.0161], ["Cl", "4i", 0.2725, 0, 0.3856], ["Cl", "4i", 0.4482, 0, 0.7583]], "relaxed_in": "r²SCAN+rVV10", "starting_structure": "a calculated one, made by putting other elements into a structure from the Materials Project or the Crystallography Open Database and relaxing it with the learned potential PET-OMat"}, "ground_state": {"method": "r²SCAN+rVV10", "program": "our DFT code", "energy_above_hull_meV_per_atom": 0, "band_gap_eV": 2.3, "magnetic_order_without_4f_moments": "none"}, "notes_on_the_results": {"notes": ["The remaining notes are on the crystal's structure and ground state.", "The crystal's strongest bonds, judged by their lengths, formed layers before its relaxation, and now form a three-dimensional network."]}, "run_times": {"this_property": ["Our DFT code, HSE06 single point with band energies (12 atoms, 48 k-points, bands at 4 k-points): 25 min on 16 vCPUs (Intel Xeon)."]}}